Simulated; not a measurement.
{"formula": "NaSr4Sb3O12", "space_group": "P2_1/c", "property": "electric field gradients and quadrupole couplings", "method": {"name": "r²SCAN", "program": "dft", "known_error": "In our tests on 74 crystals, 83 quadrupole couplings of various elements lay typically 10% from the measured ones, and within 25% four times in five, though small ones can be far off."}, "notes": ["The gradients are for atoms at rest. Vzz is the tensor's principal value of largest size. A coupling is the size of eQVzz/h, for the isotope's tabulated quadrupole moment Q (Stone, IAEA, INDC(NDS)-0833, 2021). A site's number counts its element's sites in the structure's order.", "Spin–orbit coupling is left out, which can move the gradients at and beside Sb. In our tests it moved some heavy elements' by next to nothing, and Bi's in Bi₂Se₃ by over half.", "The remaining notes are on the crystal's structure and ground state.", "The gap in r²SCAN is typically 20 to 30% too narrow, by our tests."], "caution": "Some of these results are doubtful; see the notes after them.", "structure": {"cell": {"a": 8.119, "b": 8.103, "c": 11.453, "beta": 134.83}, "sites": [["Na", "2a", 0, 0, 0], ["Sr", "4e", 0.0268, 0.246, 0.2617], ["Sr", "4e", 0.4618, 0.7454, 0.7262], ["Sb", "2b", 0.5, 0, 0], ["Sb", "2c", 0, 0, 0.5], ["Sb", "2d", 0.5, 0, 0.5], ["O", "4e", 0.015, 0.7282, 0.0391], ["O", "4e", 0.2144, 0.5352, 0.9643], ["O", "4e", 0.2393, 0.5353, 0.4667], ["O", "4e", 0.2844, 0.0373, 0.7498], ["O", "4e", 0.3039, 0.0339, 0.2721], ["O", "4e", 0.4863, 0.2499, 0.0288]], "relaxed_in": "r²SCAN", "starting_structure": "a calculated one from the Materials Project"}, "values": {"sites": {"Na": {"Vzz_1e21_V_per_m2": 0.143, "asymmetry": 0.88, "isotope": "23Na", "quadrupole_coupling_size_MHz": 0.359, "highest_NQR_line_MHz": 0.201}, "Sr1": {"Vzz_1e21_V_per_m2": -4.2, "asymmetry": 0.83, "isotope": "87Sr", "quadrupole_coupling_size_MHz": 31.0, "highest_NQR_line_MHz": 4.87}, "Sr2": {"Vzz_1e21_V_per_m2": -4.48, "asymmetry": 0.44, "isotope": "87Sr", "quadrupole_coupling_size_MHz": 33.0, "highest_NQR_line_MHz": 5.42}, "Sb1": {"Vzz_1e21_V_per_m2": -32.1, "asymmetry": 0.03, "Vzz_axis": "towards a neighbouring O", "isotope": "121Sb", "quadrupole_coupling_size_MHz": 422, "highest_NQR_line_MHz": 127}, "Sb2": {"Vzz_1e21_V_per_m2": -32.6, "asymmetry": 0.02, "Vzz_axis": "towards a neighbouring O", "isotope": "121Sb", "quadrupole_coupling_size_MHz": 428, "highest_NQR_line_MHz": 128}, "Sb3": {"Vzz_1e21_V_per_m2": -32.8, "asymmetry": 0.02, "Vzz_axis": "towards a neighbouring O", "isotope": "121Sb", "quadrupole_coupling_size_MHz": 431, "highest_NQR_line_MHz": 129}, "O1": {"Vzz_1e21_V_per_m2": 10.7, "asymmetry": 0.05, "isotope": "17O", "quadrupole_coupling_size_MHz": 6.63, "highest_NQR_line_MHz": 1.99}, "O2": {"Vzz_1e21_V_per_m2": 10.9, "asymmetry": 0.05, "isotope": "17O", "quadrupole_coupling_size_MHz": 6.77, "highest_NQR_line_MHz": 2.03}, "O3": {"Vzz_1e21_V_per_m2": 10.7, "asymmetry": 0.13, "isotope": "17O", "quadrupole_coupling_size_MHz": 6.62, "highest_NQR_line_MHz": 1.98}, "O4": {"Vzz_1e21_V_per_m2": 11.1, "asymmetry": 0.08, "isotope": "17O", "quadrupole_coupling_size_MHz": 6.85, "highest_NQR_line_MHz": 2.05}, "O5": {"Vzz_1e21_V_per_m2": 10.7, "asymmetry": 0.1, "isotope": "17O", "quadrupole_coupling_size_MHz": 6.61, "highest_NQR_line_MHz": 1.98}, "O6": {"Vzz_1e21_V_per_m2": 11.0, "asymmetry": 0.03, "isotope": "17O", "quadrupole_coupling_size_MHz": 6.83, "highest_NQR_line_MHz": 2.05}}}, "ground_state": {"method": "r²SCAN", "program": "dft", "energy_above_hull_meV_per_atom": 15, "magnetic_order": "none"}, "notes_on_the_results": {"notes": ["By Löwdin's projections, Sb1's p orbital along the axis of Vzz holds 0.60 electrons, and the two across it 0.59 each on average; Sb2's p orbital along the axis of Vzz holds 0.60 electrons, and the two across it 0.59 each on average; Sb3's p orbital along the axis of Vzz holds 0.60 electrons, and the two across it 0.59 each on average. These counts move charge from anions to cations, so they compare only between sites with like neighbours, and to about 0.03 electron. In our tests an imbalance of under 0.2 electron followed the gradient poorly.", "Where the asymmetry is near 1, Vzz's sign and axis say little."]}, "run_times": {"this_property": ["r²SCAN single point with electric field gradients (40 atoms, 90 k-points): 23 s on 16 vCPUs (AMD EPYC).", "r²SCAN single point (40 atoms, 90 k-points): 38 s on 16 vCPUs (AMD EPYC).", "Together these used 16 vCPU-minutes."]}}